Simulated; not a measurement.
{"material": "amorphous Zr₄₆Sc₂₂Hf₁₈Al₁₄ oxide", "family": "amorphous high-κ oxides", "design": {"base": "Zr", "second": "Al", "second_percent": 14, "third": "Hf", "third_percent": 18, "fourth": "Sc", "fourth_percent": 22, "nitrogen": 0}, "nominal_atomic_percent": {"Al": 4.96, "Hf": 6.38, "O": 64.54, "Sc": 7.8, "Zr": 16.31}, "method": "One cell of this glass, which learned potentials quenched from the melt and DFT then relaxed. One cell's values scatter about the glass's. Springs kept the hot anions from pairing. So fast a quench leaves more disorder than a real glass has, and the composition may really crystallise or unmix. VASP then calculated the cells in r²SCAN+rVV10 at one k-point, without spin. A learned potential proposes how the ions follow a strain or a field, and directions in which it slides are pinned. That can leave one cell's modulus a fifth too high. The moduli are Voigt's averages, an upper bound. Neighbours are counted within 1.32 times the cation's usual distance to its three nearest anions, and their means are over the cations. The mean bond length averages each kind of bond's median. The formation energy is from the elements' crystals and molecules, with no correction. The electrons' responses are plain r²SCAN's. The spectrum is of independent electrons on a finer mesh, with the empty bands raised by HSE06's shift. Tauc's line is fitted where α is 30,000 to 200,000 per cm, and no gap is given where it ends well below the cells' lowest transitions. The index is at 633 nm, from ε∞ in a finite field, with that spectrum's dispersion.", "check_against_measurements": {"summary": "Against measurements on dense films and bulk glasses of oxides and oxynitrides, this method's mean error, and its root-mean-square error in a change, were: density 1% low and 5% (45 cases); Young's modulus 18% low and 21% (29 cases); index 1% high and 3% (34 cases); dielectric constant κ 3% low and 37% (76 cases); Tauc gap 13% low and 23% (31 cases, and 1 with no value). Over amorphous materials of all sorts, they were 1% high and 2% for 50 bond lengths, and 1% high and 13% for 53 coordination numbers. No formation energy or thermal conductivity was compared.", "properties": {"density": {"bar": "met", "least_change_taken_as_resolved": "12%"}, "Young's modulus": {"bar": "missed, with an error in a change of 21% (23% among films), against a bar of 11% and 64% for predicting no change", "least_change_taken_as_resolved": "26%"}, "refractive index": {"bar": "missed, with an error in a change of 4.1% among films, against a bar of 3.5% and 19% for predicting no change", "least_change_taken_as_resolved": "7%"}, "dielectric constant κ": {"bar": "missed, with an error in a change of 37% (45% among films), against a bar of 15% and 90% for predicting no change", "least_change_taken_as_resolved": "57%"}, "Tauc gap": {"bar": "missed, with an error in a change of 23%, against a bar of 9% and 39% for predicting no change", "least_change_taken_as_resolved": "26%"}, "mean bond length": {"bar": "missed, with an error in a change of 2.7% among films, against a bar of 2% and 22% for predicting no change", "least_change_taken_as_resolved": "4%"}, "mean coordination number": {"bar": "missed, with an error in a change of 13% (15% among films), against a bar of 10% and 69% for predicting no change", "least_change_taken_as_resolved": "17%"}}}, "known_limit": "In the comparison with measurements, five of nine films with much La or Zr had a calculated κ of 1.6 to 1.8 times the measured one, though two of LaLuO₃ had a third too little. So a rise in κ that comes from adding either may not be real.", "atoms_in_the_cell": {"Al": 5, "Hf": 7, "O": 64, "Sc": 7, "Zr": 16}, "density_g_per_cm3": 5.793, "youngs_modulus_gpa": 160.188, "mean_coordination": 6.114, "mean_bond_length_angstrom": 2.071, "formation_energy_ev_per_atom": -3.667, "bulk_modulus_gpa": 134.738, "shear_modulus_gpa": 61.523, "failures": [], "structure_from_the_learned_potential": {"cubic_cell_side_angstrom": 10.636, "positions_angstrom": {"Al": [[8.85, 3.47, 6.905], [7.369, 3.115, 4.567], [8.958, 8.912, 0.194], [3.881, 6.273, 1.554], [7.234, 7.812, 4.1]], "Hf": [[4.058, 2.391, 10.117], [4.648, 5.565, 4.77], [3.847, 2.81, 5.828], [4.502, 9.453, 0.978], [4.582, 5.581, 8.588], [9.954, 3.863, 2.798], [7.042, 3.033, 9.92]], "O": [[7.932, 4.435, 5.703], [0.034, 8.699, 0.473], [9.74, 10.497, 6.741], [4.824, 6.2, 0.052], [3.552, 3.303, 1.268], [9.038, 5.083, 7.836], [8.591, 8.002, 7.445], [1.171, 0.801, 3.621], [2.985, 4.175, 4.573], [3.991, 1.889, 3.606], [7.151, 10.566, 7.389], [2.961, 8.772, 10.516], [6.099, 8.566, 10.524], [6.234, 6.735, 5.16], [7.548, 4.837, 10.62], [8.725, 7.44, 5.004], [0.136, 3.45, 4.626], [10.054, 5.098, 1.168], [5.072, 9.129, 7.832], [10.263, 2.409, 7.256], [1.997, 1.925, 6.141], [7.991, 3.668, 3.001], [9.572, 10.018, 4.396], [2.056, 2.384, 10.019], [4.885, 5.352, 2.695], [3.749, 0.712, 0.578], [2.926, 10.473, 8.241], [8.511, 1.71, 10.526], [3.283, 7.006, 7.747], [5.62, 3.673, 4.598], [7.825, 2.617, 8.109], [0.564, 6.286, 9.918], [0.45, 6.671, 6.29], [8.624, 9.907, 1.611], [5.309, 3.889, 9.392], [0.189, 0.724, 9.209], [6.182, 2.47, 1.092], [2.742, 4.87, 9.221], [6.703, 9.438, 4.537], [0.973, 3.019, 1.752], [1.494, 9.062, 5.553], [8.42, 7.298, 10.338], [5.732, 1.274, 9.441], [5.16, 1.22, 5.874], [8.544, 2.078, 5.546], [5.956, 10.438, 2.074], [4.11, 7.872, 2.278], [3.436, 10.181, 2.767], [7.24, 7.266, 2.452], [3.984, 9.427, 5.25], [4.517, 4.709, 6.691], [0.159, 5.718, 3.437], [1.443, 4.487, 7.037], [10.626, 3.621, 9.661], [1.104, 0.347, 1.03], [6.872, 1.413, 3.81], [6.385, 6.626, 8.114], [9.556, 1.607, 2.308], [1.084, 8.485, 8.143], [2.196, 5.935, 1.456], [8.431, 9.836, 9.468], [3.723, 2.324, 7.932], [0.891, 8.43, 2.924], [2.942, 6.712, 4.676]], "Sc": [[1.573, 4.383, 0.24], [5.117, 3.338, 2.588], [0.18, 1.503, 5.321], [9.403, 5.349, 9.85], [0.46, 6.826, 1.605], [10.568, 1.914, 0.266], [7.946, 0.156, 5.407]], "Zr": [[2.974, 8.905, 7.049], [2.494, 1.515, 2.161], [7.594, 1.106, 1.855], [5.034, 0.52, 7.757], [7.829, 6.278, 6.59], [5.116, 0.084, 3.987], [1.255, 5.191, 5.015], [1.407, 6.281, 8.142], [2.679, 8.575, 3.855], [10.501, 10.193, 2.559], [6.758, 6.668, 0.688], [10.179, 8.564, 6.033], [8.947, 0.834, 8.339], [6.943, 8.671, 8.547], [1.46, 2.721, 8.071], [1.424, 9.71, 9.816]]}}, "structure_relaxed_by_dft": {"cubic_cell_side_angstrom": 10.623, "positions_angstrom": {"Al": [[8.856, 3.468, 6.886], [7.353, 3.116, 4.56], [8.944, 8.895, 0.191], [3.877, 6.27, 1.557], [7.229, 7.804, 4.093]], "Hf": [[4.048, 2.382, 10.108], [4.646, 5.568, 4.764], [3.851, 2.821, 5.818], [4.497, 9.435, 0.98], [4.576, 5.571, 8.574], [9.935, 3.852, 2.8], [7.027, 3.023, 9.904]], "O": [[7.896, 4.425, 5.711], [0.03, 8.687, 0.472], [9.721, 10.486, 6.732], [4.812, 6.183, 0.05], [3.542, 3.314, 1.26], [9.083, 5.086, 7.803], [8.583, 8.002, 7.436], [1.165, 0.795, 3.614], [2.989, 4.178, 4.559], [3.984, 1.896, 3.594], [7.137, 10.56, 7.376], [2.96, 8.743, 10.515], [6.082, 8.549, 10.513], [6.227, 6.736, 5.155], [7.544, 4.826, 10.59], [8.717, 7.422, 4.993], [0.121, 3.445, 4.635], [10.042, 5.074, 1.161], [5.059, 9.109, 7.814], [10.256, 2.402, 7.247], [2.005, 1.919, 6.132], [7.964, 3.699, 3.002], [9.559, 9.996, 4.393], [2.043, 2.362, 10.02], [4.893, 5.357, 2.694], [3.741, 0.705, 0.58], [2.926, 10.472, 8.246], [8.496, 1.702, 10.516], [3.279, 6.979, 7.729], [5.603, 3.671, 4.594], [7.824, 2.633, 8.099], [0.568, 6.279, 9.928], [0.454, 6.671, 6.275], [8.615, 9.895, 1.604], [5.294, 3.879, 9.383], [0.184, 0.717, 9.195], [6.158, 2.466, 1.08], [2.727, 4.841, 9.199], [6.698, 9.432, 4.515], [0.969, 3.008, 1.754], [1.498, 9.079, 5.555], [8.399, 7.29, 10.318], [5.734, 1.264, 9.426], [5.165, 1.233, 5.86], [8.525, 2.075, 5.537], [5.947, 10.428, 2.069], [4.112, 7.865, 2.28], [3.431, 10.169, 2.763], [7.251, 7.263, 2.444], [3.985, 9.43, 5.245], [4.521, 4.701, 6.683], [0.158, 5.706, 3.423], [1.458, 4.479, 7.013], [10.621, 3.613, 9.654], [1.099, 0.343, 1.026], [6.855, 1.432, 3.793], [6.379, 6.604, 8.114], [9.534, 1.617, 2.322], [1.109, 8.467, 8.145], [2.197, 5.927, 1.463], [8.408, 9.826, 9.465], [3.727, 2.322, 7.925], [0.876, 8.41, 2.929], [2.945, 6.718, 4.685]], "Sc": [[1.585, 4.375, 0.259], [5.119, 3.344, 2.583], [0.197, 1.49, 5.324], [9.396, 5.335, 9.832], [0.449, 6.814, 1.595], [10.553, 1.91, 0.262], [7.932, 0.154, 5.406]], "Zr": [[2.983, 8.891, 7.05], [2.489, 1.514, 2.162], [7.572, 1.095, 1.844], [5.028, 0.523, 7.741], [7.829, 6.272, 6.58], [5.105, 0.092, 3.984], [1.255, 5.192, 5.003], [1.395, 6.27, 8.135], [2.662, 8.579, 3.858], [10.476, 10.175, 2.556], [6.745, 6.638, 0.692], [10.168, 8.561, 6.017], [8.929, 0.834, 8.331], [6.929, 8.656, 8.546], [1.469, 2.725, 8.065], [1.435, 9.708, 9.813]]}}, "run_times": ["melt and quench on the learned potential PET-MAD-S 1.6 (with VASP's single points, to correct its pressure), 6 runs (96 to 101 atoms): 3,001 to 7,954 s each on 4 vCPUs (AMD EPYC, Intel Xeon).", "r²SCAN+rVV10 relaxation in VASP, 6 runs (96 to 101 atoms): 304 to 2,098 s each on 16 vCPUs (AMD EPYC, Intel Xeon).", "r²SCAN response to a field in VASP, 4 runs (96 to 101 atoms): 1,103 to 2,402 s each on 16 vCPUs (AMD EPYC).", "r²SCAN+rVV10 force constants in VASP, 4 runs (96 to 101 atoms): 690 to 1,096 s each on 16 vCPUs (AMD EPYC, Intel Xeon).", "r²SCAN+rVV10 elastic constants in VASP, 6 runs (96 to 101 atoms): 763 to 1,157 s each on 16 vCPUs (AMD EPYC).", "HSE06 levels in VASP, 4 runs (96 to 101 atoms): 127 to 237 s each on 16 vCPUs (AMD EPYC).", "r²SCAN optical spectrum in VASP, 4 runs (96 to 101 atoms): 633 to 1,221 s each on 16 vCPUs (AMD EPYC, Intel Xeon)."]}